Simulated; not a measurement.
{"material": "amorphous SiO₂/largely crystalline HfO₂ with an oxide layer of 75% Ti and 25% Tb", "family": "dipole layers between amorphous silica and largely crystalline hafnia", "design": {"dopant": "Tb", "codopant": "Ti", "share": 75}, "added_cations_1e14_per_cm2": {"Tb": 1.81, "Ti": 5.44}, "method": "Learned potentials made this structure. NEP89 quenched the two films, and PET-MAD relaxed them, and then, with every mass set to 25 u, melted the middle of the stack at 5000 K, held it at 3200 K for 4.5 ps, cooled it to 1400 K in 9 ps and then to 100 K, and relaxed it. r²SCAN in our DFT code at 500 eV (PAW, Γ point, dipole correction) then relaxed it for up to 12 steps, towards 0.12 eV/Å. Atoms tagged 0 stayed where the potentials put them, and those tagged 2 moved as one body. The undoped stacks' and crystalline oxides' values were calculated beforehand in our DFT code, with the same PAW files. A threshold shift is the vacuum step of a blank, which is the same stack with a layer of HfO₂, less this stack's. The learned potential is poor for open 4f shells, so it melted Y in place of Tb, and only the DFT relaxation tells the two apart. There Tb is trivalent, with its 4f electrons held in the core, so their levels are left out of the gap.", "check_against_measurements": "This method missed its check: for six elements, differences between mean shifts were 0.32 V off, where 0.25 was allowed and predicting no change gives 0.44. That supports a large change's direction, and not its size. The other quantities are unchecked. No measured shift was compared for Tb. Measured with Ti alone, in other stacks: about +0.25 V for 1 nm of its oxide (Maeng et al., Applied Physics Letters 96, 082905, 2010).", "limits": "There is no silicon channel, gate metal or fixed charge, and the layer was put at the interface by hand. The potentials have no explicit long-range electrostatics. PET-MAD's energies favour large dipoles more than r²SCAN's do, so it probably exaggerates differences between layers. The slab's free faces can set its gap. The melt's height is fixed by an assumed volume for each oxide, which the added thickness mostly repeats.", "note": "This is one small glass. Its step scatters from glass to glass by 0.6 to 1.2 V, depending on the layer, so only the mean of many is a prediction. A state's shares are as our DFT code divides it among the atoms, and another division would give other shares.", "caution": "Some of these results are doubtful; see the notes after them.", "zero_of_the_shifts": "The blank only adds HfO₂ to HfO₂, which should shift nothing, yet its vacuum step lies 0.26 ± 0.05 V from that of the stack with no layer, for an unknown cause. So the zero of these shifts is unsure by about that much, and those from the blank were mostly more negative than the measured ones. This layer's mean shift is negative from the blank and positive from the stack with no layer, so the calculation doesn't show which way it moves a threshold.", "threshold_shift_of_all_cells_V": {"mean": -0.127, "standard_error": 0.06, "cells": 128, "mean_from_the_stack_with_no_layer": 0.138}, "r2SCAN": {"vacuum_step_hafnia_less_silica_eV": -1.332, "slab_gap_eV": 3.026, "highest_filled_state_shares": {"O": 0.96, "Si": 0.0, "Hf": 0.04, "Ti": 0.0, "Tb": 0.0}, "lowest_empty_state_shares": {"O": 0.19, "Si": 0.0, "Hf": 0.03, "Ti": 0.77, "Tb": 0.01}, "threshold_shift_V": -0.083, "largest_force_left_eV_per_angstrom": 0.083, "dopants": {"Tb": {"effective_coordination_number": 5.24, "oxygen_bond_angstrom": 2.296, "share_of_its_oxygens_on_Si": 0.09, "share_of_its_oxygens_on_Hf": 0.82}, "Ti": {"effective_coordination_number": 4.28, "oxygen_bond_angstrom": 1.872, "share_of_its_oxygens_on_Si": 0.27, "share_of_its_oxygens_on_Hf": 0.55}}, "Si_O_Si_bridges": 45, "oxygens_on_one_Si": 6, "O_O_bonds": 0}, "structure_from_the_learned_potentials": {"cell_angstrom": [10.5, 10.5, 29.0], "elements": "O O O O O Si Si O Si Si Si O Si Si O O O Si O Si Si O O Si Si Si O O O O O Si O O O O O O O O Si O O O Si O O O O O O O O Si O O O Si Si O Si Si Si O Si O Si O O O O O Hf O O O Hf O Hf O O O O O O O Hf O O O Hf Hf O O O O Hf O O O O O O Hf Hf O Hf O Hf O O Hf O O Hf Hf O O Hf O Hf O Hf O Hf O Hf O O Hf O Hf O O Hf O O O O O O O Hf Hf Ti O O O Ti Ti O O O Ti Tb Tb O Ti O O Ti O O O O O O", "tags": "10101100000011110010110100110001001100111010000101011100101101001011011021122222121211221221222121211111111222211122211221121112221212122121121111111111111111111111111", "positions_angstrom": [[9.633, 7.478, 10.29], [6.463, 9.793, 5.254], [8.318, 6.195, 12.153], [7.145, 3.904, 5.635], [6.711, 4.115, 11.937], [9.402, 0.79, 9.046], [5.062, 9.721, 6.092], [4.737, 3.018, 6.178], [2.286, 0.317, 6.172], [1.471, 7.931, 7.441], [6.609, 5.971, 8.527], [3.157, 4.156, 7.908], [1.88, 5.276, 12.023], [9.544, 6.088, 11.122], [1.315, 8.128, 9.013], [4.592, 4.295, 13.507], [5.326, 6.929, 8.153], [5.747, 4.28, 6.37], [2.802, 6.558, 12.612], [3.699, 2.698, 7.368], [0.283, 8.609, 10.14], [4.607, 2.817, 11.224], [3.79, 0.089, 5.536], [5.431, 3.325, 12.541], [8.681, 3.822, 6.203], [6.807, 9.943, 8.521], [10.105, 10.052, 9.842], [3.927, 8.502, 11.349], [4.597, 8.189, 5.982], [6.177, 4.528, 7.921], [0.676, 4.201, 8.547], [3.902, 1.929, 10.088], [8.748, 3.639, 7.823], [8.982, 10.395, 5.315], [0.387, 5.871, 11.978], [6.704, 6.022, 10.121], [1.889, 9.407, 6.883], [8.011, 6.479, 7.806], [9.763, 2.213, 9.749], [7.772, 0.651, 9.056], [2.144, 4.017, 9.213], [4.516, 2.015, 8.587], [5.978, 2.042, 13.362], [9.978, 0.842, 7.531], [9.97, 1.032, 5.915], [5.452, 10.163, 7.631], [8.366, 7.775, 5.492], [2.386, 2.535, 9.879], [2.732, 6.909, 7.188], [1.218, 8.574, 11.452], [0.962, 0.732, 5.308], [2.36, 8.918, 13.61], [3.983, 0.382, 10.512], [2.594, 8.198, 12.201], [9.45, 2.54, 5.556], [2.49, 1.681, 7.045], [5.781, 6.489, 12.631], [7.912, 9.303, 5.833], [4.984, 9.701, 11.021], [6.14, 9.338, 9.912], [9.066, 6.73, 6.547], [6.836, 5.704, 11.709], [4.341, 6.862, 6.843], [4.889, 5.607, 5.938], [5.409, 0.573, 13.719], [9.337, 5.275, 5.865], [9.726, 3.7, 9.093], [3.82, 0.663, 14.051], [0.046, 7.358, 6.877], [2.358, 5.029, 10.48], [9.276, 4.798, 10.177], [7.828, 9.237, 7.467], [9.589, 9.455, 22.206], [9.61, 4.262, 18.118], [1.918, 4.068, 13.077], [0.202, 0.705, 21.927], [6.92, 7.704, 23.297], [5.769, 2.455, 23.736], [4.33, 2.453, 22.217], [2.961, 9.446, 23.679], [7.251, 7.688, 18.028], [0.517, 5.955, 23.742], [5.76, 2.326, 16.467], [5.77, 5.958, 23.736], [2.119, 6.263, 15.727], [9.172, 6.086, 16.393], [6.921, 4.205, 23.302], [2.96, 5.95, 23.69], [4.442, 9.275, 20.062], [0.202, 4.203, 21.93], [9.586, 2.455, 22.209], [0.695, 7.956, 19.728], [2.924, 0.703, 21.731], [5.449, 4.203, 21.92], [2.961, 2.445, 23.695], [2.982, 9.624, 16.287], [9.588, 5.955, 22.205], [1.884, 2.545, 19.822], [0.517, 2.452, 23.746], [8.631, 1.99, 16.119], [5.196, 2.511, 20.065], [0.438, 9.649, 15.558], [7.134, 6.018, 19.925], [2.989, 2.718, 18.101], [0.46, 4.075, 19.622], [1.794, 9.658, 19.462], [8.34, 9.538, 18.568], [5.451, 7.701, 21.911], [4.332, 5.951, 22.216], [2.927, 7.691, 21.731], [8.208, 2.459, 23.674], [5.836, 7.663, 19.606], [2.836, 3.481, 16.142], [1.945, 7.494, 18.128], [1.669, 7.7, 23.316], [1.668, 4.2, 23.322], [8.177, 4.205, 21.717], [10.152, 6.007, 20.024], [3.241, 5.88, 17.272], [8.177, 0.709, 21.717], [6.918, 0.706, 23.3], [4.616, 5.952, 20.1], [0.66, 0.888, 19.587], [8.208, 9.456, 23.667], [10.366, 0.911, 16.289], [9.893, 0.295, 18.128], [5.601, 0.546, 19.494], [2.925, 4.193, 21.738], [0.518, 9.453, 23.743], [4.334, 9.451, 22.208], [4.867, 5.568, 15.831], [1.67, 0.701, 23.318], [3.744, 0.901, 18.543], [0.205, 7.706, 21.922], [8.581, 6.09, 18.471], [5.769, 9.455, 23.73], [8.209, 5.959, 23.669], [9.86, 9.468, 20.158], [8.179, 7.703, 21.714], [6.909, 9.411, 19.987], [6.223, 0.017, 15.01], [5.447, 0.705, 21.915], [5.815, 4.411, 19.634], [3.411, 9.306, 18.19], [7.082, 1.024, 16.533], [1.318, 1.491, 14.792], [5.685, 10.125, 12.417], [0.039, 3.817, 15.33], [9.014, 4.222, 16.221], [1.698, 3.33, 14.776], [4.53, 7.483, 17.898], [9.804, 7.864, 18.245], [4.529, 4.219, 18.033], [4.51, 6.219, 13.927], [0.499, 7.544, 16.281], [6.076, 8.506, 16.17], [4.76, 7.809, 14.604], [2.37, 10.296, 14.762], [7.432, 4.279, 15.312], [5.442, 9.872, 17.696], [5.961, 4.142, 16.381], [8.04, 9.798, 16.564], [1.259, 1.679, 17.563], [1.981, 4.679, 18.426], [9.877, 2.41, 20.114], [7.056, 4.6, 17.864], [7.283, 0.987, 18.435]]}, "structure_after_r2SCAN": {"cell_angstrom": [10.5, 10.5, 29.0], "elements": "O O O O O Si Si O Si Si Si O Si Si O O O Si O Si Si O O Si Si Si O O O O O Si O O O O O O O O Si O O O Si O O O O O O O O Si O O O Si Si O Si Si Si O Si O Si O O O O O Hf O O O Hf O Hf O O O O O O O Hf O O O Hf Hf O O O O Hf O O O O O O Hf Hf O Hf O Hf O O Hf O O Hf Hf O O Hf O Hf O Hf O Hf O Hf O O Hf O Hf O O Hf O O O O O O O Hf Hf Ti O O O Ti Ti O O O Ti Tb Tb O Ti O O Ti O O O O O O", "tags": "10101100000011110010110100110001001100111010000101011100101101001011011021122222121211221221222121211111111222211122211221121112221212122121121111111111111111111111111", "positions_angstrom": [[9.682, 7.468, 10.326], [6.463, 9.793, 5.254], [8.318, 6.243, 12.16], [7.145, 3.904, 5.635], [6.79, 4.147, 11.873], [9.395, 0.794, 9.044], [5.062, 9.721, 6.092], [4.737, 3.018, 6.178], [2.286, 0.317, 6.172], [1.471, 7.931, 7.441], [6.609, 5.971, 8.527], [3.157, 4.156, 7.908], [1.931, 5.307, 11.916], [9.557, 6.077, 11.151], [1.323, 8.144, 9.012], [4.82, 4.23, 13.661], [5.326, 6.929, 8.153], [5.747, 4.28, 6.37], [2.832, 6.57, 12.493], [3.699, 2.698, 7.368], [0.295, 8.622, 10.142], [4.606, 2.934, 11.239], [3.79, 0.089, 5.536], [5.547, 3.345, 12.523], [8.681, 3.822, 6.203], [6.807, 9.943, 8.521], [10.094, 10.051, 9.838], [3.942, 8.523, 11.219], [4.597, 8.189, 5.982], [6.177, 4.528, 7.921], [0.676, 4.201, 8.547], [3.947, 1.992, 10.113], [8.748, 3.639, 7.823], [8.982, 10.395, 5.315], [0.398, 5.812, 12.018], [6.744, 6.054, 10.103], [1.889, 9.407, 6.883], [8.011, 6.479, 7.806], [9.765, 2.214, 9.747], [7.763, 0.66, 9.052], [2.146, 4.032, 9.191], [4.516, 2.015, 8.587], [6.198, 1.994, 13.136], [9.978, 0.842, 7.531], [9.97, 1.032, 5.915], [5.452, 10.163, 7.631], [8.366, 7.775, 5.492], [2.417, 2.577, 9.906], [2.732, 6.909, 7.188], [1.243, 8.625, 11.453], [0.962, 0.732, 5.308], [2.53, 8.83, 13.563], [4.102, 0.455, 10.567], [2.652, 8.183, 12.105], [9.45, 2.54, 5.556], [2.49, 1.681, 7.045], [5.702, 6.464, 12.54], [7.912, 9.303, 5.833], [5.044, 9.688, 10.969], [6.168, 9.278, 9.864], [9.066, 6.73, 6.547], [6.838, 5.744, 11.69], [4.341, 6.862, 6.843], [4.889, 5.607, 5.938], [5.672, 0.538, 13.568], [9.337, 5.275, 5.865], [9.726, 3.704, 9.096], [4.091, 0.655, 13.923], [0.046, 7.358, 6.877], [2.349, 5.141, 10.357], [9.29, 4.8, 10.19], [7.828, 9.237, 7.467], [10.056, 9.498, 21.927], [10.065, 4.288, 17.871], [2.154, 4.032, 12.846], [0.669, 0.748, 21.647], [7.388, 7.747, 23.018], [6.236, 2.498, 23.457], [4.797, 2.496, 21.938], [3.428, 9.489, 23.4], [7.759, 7.742, 17.78], [0.984, 5.998, 23.463], [6.169, 2.372, 16.205], [6.237, 6.001, 23.457], [2.859, 6.287, 15.436], [9.705, 6.097, 16.121], [7.388, 4.248, 23.023], [3.427, 5.992, 23.411], [4.94, 9.322, 19.806], [0.67, 4.246, 21.65], [10.053, 2.498, 21.93], [1.164, 7.987, 19.452], [3.391, 0.746, 21.452], [5.917, 4.246, 21.641], [3.428, 2.488, 23.416], [3.29, 9.608, 16.115], [10.055, 5.998, 21.926], [2.362, 2.591, 19.543], [0.984, 2.495, 23.467], [8.995, 2.059, 15.909], [5.734, 2.554, 19.81], [0.779, 9.666, 15.416], [7.637, 6.03, 19.63], [3.432, 2.724, 17.786], [0.936, 4.11, 19.352], [2.249, 9.688, 19.191], [8.822, 9.585, 18.302], [5.918, 7.744, 21.632], [4.799, 5.994, 21.937], [3.394, 7.734, 21.451], [8.675, 2.502, 23.395], [6.358, 7.699, 19.379], [3.28, 3.37, 15.846], [2.455, 7.482, 17.893], [2.136, 7.743, 23.036], [2.135, 4.243, 23.043], [8.644, 4.248, 21.438], [10.634, 6.053, 19.739], [3.794, 5.954, 17.166], [8.644, 0.752, 21.438], [7.385, 0.748, 23.02], [5.091, 5.985, 19.801], [1.153, 0.938, 19.333], [8.675, 9.498, 23.388], [10.692, 0.943, 16.077], [10.317, 0.389, 17.935], [6.09, 0.598, 19.25], [3.392, 4.236, 21.459], [0.985, 9.496, 23.464], [4.801, 9.494, 21.929], [5.427, 5.75, 15.741], [2.137, 0.744, 23.038], [4.222, 0.945, 18.315], [0.672, 7.748, 21.642], [9.089, 6.14, 18.176], [6.237, 9.498, 23.45], [8.676, 6.002, 23.39], [10.31, 9.464, 19.886], [8.646, 7.746, 21.435], [7.394, 9.458, 19.722], [6.575, 0.009, 14.804], [5.915, 0.748, 21.636], [6.308, 4.438, 19.334], [3.899, 9.372, 17.965], [7.449, 1.037, 16.305], [1.594, 1.447, 14.535], [5.853, 10.008, 12.325], [0.503, 3.792, 15.168], [9.448, 4.23, 15.978], [2.114, 3.237, 14.523], [5.055, 7.589, 17.691], [10.325, 7.906, 17.927], [4.985, 4.239, 17.776], [4.572, 6.282, 14.031], [1.064, 7.553, 15.965], [6.547, 8.492, 15.921], [4.992, 7.898, 14.498], [2.64, 10.287, 14.614], [7.887, 4.33, 15.004], [5.923, 9.967, 17.396], [6.421, 4.179, 16.051], [8.526, 9.886, 16.292], [1.7, 1.669, 17.31], [2.442, 4.699, 18.118], [10.358, 2.46, 19.845], [7.535, 4.632, 17.537], [7.747, 1.03, 18.185]]}, "notes_on_the_results": {"known_limit": "Where our DFT code holds a lanthanide's 4f shell in the core, it uses pslibrary's PAW files with an added f projector. That projector was set by agreement with VASP, so a repeat in VASP isn't wholly independent. "}, "run_times": ["melt and quench of 2 cells with the learned potential PET-MAD, 64 runs (167 atoms): 2,082 to 5,155 s each on 4 vCPUs (AMD EPYC, Intel Xeon).", "r²SCAN relaxation in our DFT code, 128 runs (167 atoms): 120 to 1,335 s each on 16 vCPUs (AMD EPYC, Intel Xeon).", "HSE06 single point in our DFT code, 4 runs (167 atoms): 457 to 1,070 s each on 16 vCPUs (AMD EPYC, Intel Xeon)."]}